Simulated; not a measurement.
{"formula": "Sr2ScNbO6", "space_group": "P2_1/c", "property": "Seebeck coefficient against doping and temperature", "of": {"carriers": "electrons"}, "method": {"name": "Boltzmann equation at a constant relaxation time, on HSE06's bands with spin–orbit coupling, as our own script fitted them to its levels and r²SCAN's", "program": "The DFT code and BoltzTraP2 26.3.1", "known_error": "In our only tests with gaps over 1 eV in r²SCAN, on three oxides and TiCoSb, whose gaps reach 2.2 eV, it fell short of all 14 measured coefficients, typically by a third. Our checks add no k-points between the lines that a note describes, so a value can occasionally be off by several times what they show, above all where many bands cross near an edge, as in a supercell."}, "notes": ["Each mass is that of one parabolic band with as many electrons and the same conductivity or Seebeck coefficient.", "The values without an axis are for grains of all orientations side by side. In so low a symmetry the axes are the conductivity's principal ones, which are found anew at each doping and temperature.", "While one sign of carrier conducts, the coefficient depends on how the relaxation time changes with energy, and not on its length. The second set of values has scattering in proportion to the density of states, which in doped crystals missed measurements by more, nearly always falling short, and sometimes had the wrong sign.", "Doping only moves the Fermi level in the static crystal's bands, which is crude at 10²¹ per cm³. Phonon drag and polarons are left out, and whether the crystal can be so doped or so heated isn't calculated.", "The remaining notes are on the crystal's structure and ground state.", "In a wide-gap oxide of Ti, V, Nb, Ta, Mo or W, the gap in r²SCAN is typically 0 to 15% below the measured edge of absorption, by our tests."], "caution": "Some of these results are doubtful; see the notes after them.", "values": {"net_doping_per_cm3": [1e+18, 1e+19, 1e+20, 1e+21], "seebeck_coefficient_microvolt_per_K": {"300 K": [-575, -383, -221, -92], "600 K": [-716, -518, -325, -147], "900 K": [-769, -571, -374, -184]}, "seebeck_coefficient_with_scattering_by_density_of_states_microvolt_per_K": {"300 K": [-431, -240, -99, -65], "600 K": [-596, -399, -221, -109], "900 K": [-687, -490, -299, -144]}, "seebeck_coefficient_by_axis_microvolt_per_K": {"best conducting": {"300 K": [-562, -370, -209, -92], "600 K": [-720, -522, -328, -147], "900 K": [-770, -572, -375, -183]}, "second": {"300 K": [-584, -392, -228, -92], "600 K": [-709, -512, -320, -148], "900 K": [-769, -571, -374, -184]}, "third": {"300 K": [-581, -389, -228, -92], "600 K": [-719, -521, -327, -147], "900 K": [-768, -570, -372, -183]}}, "conductivity_over_relaxation_time_1e18_per_ohm_m_s": {"300 K": [0.03, 0.3, 3.0, 30], "600 K": [0.03, 0.3, 3.0, 29], "900 K": [0.029, 0.29, 2.9, 28]}, "conductivity_over_relaxation_time_by_axis_1e18_per_ohm_m_s": {"best conducting": {"300 K": [0.033, 0.33, 3.1, 32], "600 K": [0.031, 0.31, 3.1, 31], "900 K": [0.03, 0.3, 3.0, 30]}, "second": {"300 K": [0.03, 0.3, 3.0, 30], "600 K": [0.029, 0.29, 2.9, 29], "900 K": [0.028, 0.28, 2.8, 28]}, "third": {"300 K": [0.028, 0.28, 2.8, 28], "600 K": [0.028, 0.28, 2.8, 28], "900 K": [0.028, 0.28, 2.8, 27]}}, "fermi_level_above_the_conduction_band_bottom_eV": {"300 K": [-0.09, -0.02, 0.05, 0.16], "600 K": [-0.26, -0.14, -0.01, 0.15], "900 K": [-0.46, -0.28, -0.1, 0.12]}, "conductivity_mass_in_electron_masses": {"300 K": [0.92, 0.93, 0.95, 0.94], "600 K": [0.95, 0.95, 0.95, 0.97], "900 K": [0.98, 0.98, 0.98, 1.0]}, "seebeck_mass_in_electron_masses": {"300 K": [1.9, 2.0, 2.5, 3.3], "600 K": [2.8, 2.8, 2.9, 3.0], "900 K": [2.8, 2.8, 2.8, 2.8]}, "highest_power_factor_over_relaxation_time_1e10_W_per_m_K2_s": {"300 K": 27, "600 K": 63, "900 K": 95}, "doping_at_that_power_factor_per_cm3": {"300 K": 7e+20, "600 K": 1e+21, "900 K": 1e+21}, "seebeck_coefficient_at_that_power_factor_microvolt_per_K": {"300 K": -112, "600 K": -150, "900 K": -184}, "gap_of_these_bands_eV": 4.57}, "structure": {"cell": {"a": 5.702, "b": 5.706, "c": 9.861, "beta": 125.27}, "sites": [["Sr", "4e", 0.2541, 0.0212, 0.7499], ["Sc", "2a", 0, 0, 0], ["Nb", "2d", 0.5, 0, 0.5], ["O", "4e", 0.1962, 0.0102, 0.2567], ["O", "4e", 0.2613, 0.7166, 0.0313], ["O", "4e", 0.3163, 0.229, 0.032]], "relaxed_in": "r²SCAN", "starting_structure": "a calculated one from the Materials Project"}, "ground_state": {"method": "r²SCAN", "program": "dft", "energy_above_hull_meV_per_atom": 0, "magnetic_order": "none"}, "notes_on_the_results": {"notes": ["The bands are r²SCAN's, corrected by a fit to HSE06's own levels at 38 k-points. Near the edges the fit misses a point that is left out of it by about 3 meV, on average.", "The bands have a gap of 4.57 eV, against a gap of 3.53 eV in r²SCAN with spin–orbit coupling.", "Within 0.3 eV of their bottom, the conduction bands have minima at Γ (one valley), at Γ (one valley, 0.04 eV higher), at Γ (one valley, 0.11 eV higher), at the zone-boundary point k = (0.5, 0.5, −0.5) (one valley, 0.16 eV higher) and further off at other points. Here k is in the reciprocal axes of the conventional cell. Valleys with a barrier of under 15 meV between them count as one. Where two bands cross, the interpolation can make the crossing look like a valley.", "The sums count the calculated bands' states within 1.2 eV of the band edges, with BoltzTraP2's limit on the Fermi function's argument (fd._FD_XMAX) set to 60. For the second set, our script finds the mean squared velocity at each energy in bins of 0.005 meV, on up to eight randomly shifted k-meshes.", "BoltzTraP2 interpolated the bands from 1,127 k-points that symmetry leaves distinct, and misses further points near the edges by about 1 meV. The crystal's lattice planes lie up to 8.1 Å apart, so each k-point near a band edge was put on a line of 12 across the zone, at right angles to those planes. As a check, the sums were repeated with lines of half as many, and with a Fourier series that is smoother from one line to the next, each time with other random shifts. That changes the given tables of Seebeck coefficients and conductivities by 2% or less, with a coefficient's size taken as at least 86 μV/K and at most 500.", "The highest power factor is sought among the dopings of 10¹⁷ to 10²¹ per cm³ that give the coefficient the carriers' own sign, and leave the Fermi level within 0.5 eV of the gap. At 900 K it is still rising at one of those limits."]}, "run_times": {"this_property": ["r²SCAN+SOC single point with band energies, 8 runs (20 atoms, 36 k-points): from 12 s (bands at 8 k-points) to 60 s (bands at 57 k-points) on 16 vCPUs, summing to 4.7 min.", "Gaussian-process model of a hybrid's correction to the bands, 3 runs: 3 to 4 s each on 4 vCPUs, summing to 10 s.", "HSE06+SOC single point with band energies, 3 runs (20 atoms, 18 k-points, light settings): from 89 s to 3.2 min (both of those: bands at 9 k-points) on 16 vCPUs, summing to 6.3 min.", "r²SCAN+SOC single point with band energies, 8 runs (20 atoms, 36 k-points): from 41 s to 2.7 min (both of those: bands at 94 k-points) on 16 vCPUs (Intel Xeon), summing to 11 min.", "BoltzTraP2, band interpolation and Boltzmann transport, 3 runs (20 atoms, 21 bands): from 44 s to 49 s (both of those: 1,127 irreducible k-points) on 4 vCPUs (AMD EPYC), summing to 2.3 min.", "BoltzTraP2, band interpolation and search for valleys (20 atoms, 21 bands, 385 irreducible k-points): 6 s on 4 vCPUs (AMD EPYC).", "Together these used 6.1 vCPU-hours."]}}